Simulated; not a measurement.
{"material": "LiPdIn2", "space_group": "Fm-3m (225)", "method": "Plane-wave PAW DFT in our DFT code, on a perfect, fully ordered crystal, which may really be disordered, or stable only at another pressure or temperature. The main method, r²SCAN, relaxed it at 0 K within its space group, and searched its primitive cell for a lower electronic or magnetic state. Its Fermi surface is in r²SCAN, PBEsol, LAK (the meta-GGA of Lebeda, Aschebrock and Kümmel), HSE06 and r²SCAN with spin–orbit coupling, all from that structure and any moments, with no further search. Spin–orbit coupling is left out unless it's named. The interpolated bands were cut into sheets at a row of energies, for a thermal mean at 295 K, and Chambers's formula was summed over the electrons' semiclassical orbits on them, without magnetic breakdown. Except in any section on phonons, the scattering isn't calculated. Every state is assumed to have either the same mean free path λ or the same relaxation time, whose size then cancels from the weak-field Hall coefficient. In r²SCAN with spin–orbit coupling the sheets are the program's coarser ones, since the run with the usual ones failed. The Hall tensors for assumed scattering in r²SCAN with spin–orbit coupling, at 295 K, and any bands' parts of them, come instead from further runs, in which our own code summed the weak-field limit of Chambers's formula over the sheets' triangles, with no orbits. Those sheets were cut at the usual accuracy, though in r²SCAN with spin–orbit coupling without the program's optional refinement.", "definitions": "The Hall tensor R is that of E = (R B) × J, and is negative for electrons. Its mean is a third of its trace. The Hall density is 1/|eR|, from that mean, and counts the carriers only for a single round pocket. ρλ is the resistivity times an equal path, and its mean is that of the mean conductivity. The Hall mobility is the size of the mean R over the mean resistivity, so in an anisotropic metal it mixes directions. It's left out where the anisotropy is extreme, or puts it above the mobility for every choice of axes. The ballistic conductance is per area of the named plane. x lies along a, y in the plane of a and b, and z at right angles to both.", "tests": "Our tests, as shares of a Hall tensor's largest component (or of 0.5e-10 m³/C, if that is more), for assumed scattering: in the main method, finer meshes and sheets moved about 4,000 metals' tensors at 0 K by a median 0.3%, about one in 100 by over 10%, and the worst by 56%. Our own sum over the triangles stands in for the orbits where the usual sheets failed, where ρλ differs over tenfold between directions, or where the tensors at 0 and 295 K lie very far apart. In PBEsol, VASP with BoltzTraP2 repeated 131 cells of up to 8 atoms within a median 2.5% for equal paths and 5% for equal times, though a tenth were over about 20% off, and the worst 73%. The finer settings moved the mean transverse magnetoresistance at 100 T nm by a median 0.3% of itself and up to 20%, where it's over 0.001%. HSE06's k-mesh is twice as coarse as the others', and neither it nor the phonons' meshes were tested.", "lab_check": "Our Hall coefficients missed their lab check, which was fixed beforehand for equal paths. In 15 nonmagnetic compounds at room temperature, two of them silicides and none an aluminide, the main method's differed from the measured ones by a median 59%, with one sign wrong, and 5 of 14 elements' signs were wrong too. For equal times the compounds' differed by 57%, with no sign wrong. With the phonons' own scattering they differed by 39%, with no sign wrong, in the 14 that gave a value. Most of the measurements are of films or were read off figures, and three doubtful ones were left out. Other studies of three of our worst misses, which we looked for only afterwards, differ from those used by up to tenfold and lie nearer to ours, so these figures may overstate our errors up to twofold.", "series": ["Crystals in Fm-3m with 2 In, 1 Li and 1 X in the primitive cell: Hall coefficients", "Crystals in Fm-3m with 1 Li, 1 Pd and 2 X in the primitive cell: Hall coefficients"], "with_the_phonons'_scattering": {"method": "The linearised Boltzmann equation was solved at 295 K, at each functional's own 0 K lattice and without spin–orbit coupling, with harmonic phonons and their couplings from density-functional perturbation theory. It leaves out thermal expansion, anharmonicity, defects and all other scattering. The mean free path is ρλ over the resistivity, averaged over three axes.", "by_method": {"r²SCAN": {"Hall_coefficient_1e-10_m3_C": 1.23, "resistivity_uohm_cm": 9.55, "mean_free_path_nm": 12.7, "Hall_mobility_cm2_V_s": 13.0, "cell_lengths_A": [6.554, 6.554, 6.554]}, "PBEsol": {"Hall_coefficient_1e-10_m3_C": 1.21, "resistivity_uohm_cm": 9.85, "mean_free_path_nm": 12.2, "Hall_mobility_cm2_V_s": 12.0, "cell_lengths_A": [6.513, 6.513, 6.513]}, "RPBE": {"Hall_coefficient_1e-10_m3_C": 0.546, "resistivity_uohm_cm": 10.5, "mean_free_path_nm": 11.2, "Hall_mobility_cm2_V_s": 5.2, "cell_lengths_A": [6.722, 6.722, 6.722]}}, "the_resistivity's_lab_check": "This method missed its lab check. At room temperature the main method differed from the measured phonon-limited resistivities of 10 compounds by a factor of 1.6 on average (7 too low). Studies of one compound can differ by 70%. It differed from 16 less certain values, most of which include defects' resistance, by a factor of 1.9 on average (15 too low)."}, "Hall_coefficient_at_295_K_for_assumed_scattering_1e-10_m3_C": {"r²SCAN": {"equal_mean_free_paths": 1.67, "equal_relaxation_times": 1.7}, "PBEsol": {"equal_mean_free_paths": 0.598, "equal_relaxation_times": 1.34}, "LAK": {"equal_mean_free_paths": 2.69, "equal_relaxation_times": 1.95}, "HSE06": {"equal_mean_free_paths": 2.22, "equal_relaxation_times": 1.82}, "r²SCAN with spin–orbit coupling": {"equal_mean_free_paths": 1.88, "equal_relaxation_times": 1.71}}, "its_mean_for_equal_paths": {"sign": "All 5 methods with a value have it positive, though they share that assumption.", "range_across_methods_1e-10_m3_C": 2.09, "as_percent_of_their_mean_size": 120.0}, "from_that_mean": {"r²SCAN": {"sign": "as of holes", "Hall_density_1e22_per_cm3": 3.73, "Hall_density_per_atom": 0.656, "Hall_mobility_for_each_nm_of_path_cm2_V_s": 1.38}, "PBEsol": {"sign": "as of holes", "Hall_density_1e22_per_cm3": 10.4, "Hall_density_per_atom": 1.84, "Hall_mobility_for_each_nm_of_path_cm2_V_s": 0.494}, "LAK": {"sign": "as of holes", "Hall_density_1e22_per_cm3": 2.32, "Hall_density_per_atom": 0.409, "Hall_mobility_for_each_nm_of_path_cm2_V_s": 2.15}, "HSE06": {"sign": "as of holes", "Hall_density_1e22_per_cm3": 2.81, "Hall_density_per_atom": 0.494, "Hall_mobility_for_each_nm_of_path_cm2_V_s": 1.8}, "r²SCAN with spin–orbit coupling": {"sign": "as of holes", "Hall_density_1e22_per_cm3": 3.33, "Hall_density_per_atom": 0.586, "Hall_mobility_for_each_nm_of_path_cm2_V_s": 1.53}}, "by_band_in_r²SCAN_for_equal_paths": {"about": "The bands near the Fermi level, upwards in energy, but for those with next to no part. Two that a screw axis sticks together on a face of the zone count as one.", "bands": [{"percent_of_the_conductivity": 6.4, "part_of_the_mean_Hall_coefficient_1e-10_m3_C": 0.624}, {"percent_of_the_conductivity": 39.0, "part_of_the_mean_Hall_coefficient_1e-10_m3_C": 1.41}, {"percent_of_the_conductivity": 51.4, "part_of_the_mean_Hall_coefficient_1e-10_m3_C": 0.429}, {"percent_of_the_conductivity": 3.2, "part_of_the_mean_Hall_coefficient_1e-10_m3_C": -0.79}]}, "magnetoresistance": {"about": "The rise of the resistivity in a field, in % and to no finer than 0.001, for equal paths. It depends only on the field times the path. A mean is over fields and currents along x, y and z. These values have no lab check.", "transverse_mean": {"r²SCAN": {"100 T nm": 0.91, "1000 T nm": 24.0}, "PBEsol": {"100 T nm": 1.0, "1000 T nm": 25.0}, "LAK": {"100 T nm": 0.57, "1000 T nm": 20.0}, "HSE06": {"100 T nm": 0.72, "1000 T nm": 22.0}, "r²SCAN with spin–orbit coupling": {"100 T nm": 0.77, "1000 T nm": 23.0}}, "longitudinal_mean": {"r²SCAN": {"100 T nm": 0.51, "1000 T nm": 17.0}, "PBEsol": {"100 T nm": 0.58, "1000 T nm": 17.0}, "LAK": {"100 T nm": 0.42, "1000 T nm": 16.0}, "HSE06": {"100 T nm": 0.45, "1000 T nm": 16.0}, "r²SCAN with spin–orbit coupling": {"100 T nm": 0.43, "1000 T nm": 17.0}}}, "Fermi_surface": {"r²SCAN": {"rho_lambda_1e-16_ohm_m2": 12.1, "mean_speed_1e5_m_s": 12.2, "ballistic_conductance_1e15_S_m2": {"(001)": 0.603, "(110)": 0.614, "(111)": 0.64}}, "PBEsol": {"rho_lambda_1e-16_ohm_m2": 12.1, "mean_speed_1e5_m_s": 11.5, "ballistic_conductance_1e15_S_m2": {"(001)": 0.601, "(110)": 0.617, "(111)": 0.64}}, "LAK": {"rho_lambda_1e-16_ohm_m2": 12.5, "mean_speed_1e5_m_s": 13.0, "ballistic_conductance_1e15_S_m2": {"(001)": 0.58, "(110)": 0.591, "(111)": 0.621}}, "HSE06": {"rho_lambda_1e-16_ohm_m2": 12.3, "mean_speed_1e5_m_s": 13.8, "ballistic_conductance_1e15_S_m2": {"(001)": 0.589, "(110)": 0.601, "(111)": 0.628}}, "r²SCAN with spin–orbit coupling": {"rho_lambda_1e-16_ohm_m2": 12.3, "mean_speed_1e5_m_s": 12.0, "ballistic_conductance_1e15_S_m2": {"(001)": 0.594, "(110)": 0.604, "(111)": 0.631}}}, "at_0_K": {"Hall_coefficient_1e-10_m3_C": {"r²SCAN": {"equal_mean_free_paths": 1.5, "equal_relaxation_times": 1.74}}, "largest_change_of_a_component_with_finer_meshes_and_sheets_in_r²SCAN": {"equal_mean_free_paths": {"1e-10_m3_C": 0.001, "percent_of_the_largest_component": 0.1}, "equal_relaxation_times": {"1e-10_m3_C": 0.002, "percent_of_the_largest_component": 0.1}}}, "copper_calculated_likewise": {"Hall_coefficient_at_295_K_1e-10_m3_C": {"with_the_phonons'_scattering": {"r²SCAN": -0.399, "PBEsol": -0.389, "RPBE": -0.477}, "equal_mean_free_paths": {"r²SCAN": -0.357, "PBEsol": -0.358, "LAK": -0.35, "HSE06": -0.375}, "equal_relaxation_times": {"r²SCAN": -0.452, "PBEsol": -0.453, "LAK": -0.444, "HSE06": -0.472}}, "transverse_magnetoresistance_at_100_T_nm_percent": {"r²SCAN": 0.027, "PBEsol": 0.027, "LAK": 0.027, "HSE06": 0.028}}, "structure_in_r²SCAN": {"conventional_cell": {"lengths_A": [6.5544, 6.5544, 6.5544], "angles_deg": [90.0, 90.0, 90.0]}, "primitive_vectors_A": [[0.0, 3.2772, 3.2772], [3.2772, 0.0, 3.2772], [3.2772, 3.2772, 0.0]], "fractional_sites": [["Li", 0.0, 0.0, 0.0], ["Pd", 0.5, 0.5, 0.5], ["In", 0.25, 0.25, 0.25], ["In", 0.75, 0.75, 0.75]]}, "run_times": ["r²SCAN relaxation of the crystal, with a search for lower electronic states, in our DFT code (4 atoms): 37 s on 32 vCPUs (Intel Xeon).", "r²SCAN Fermi sheets at 295 K, with their orbits in a magnetic field, in our DFT code (4 atoms): 354 s on 16 vCPUs (AMD EPYC 9755).", "r²SCAN Fermi sheets at 0 K, with their orbits in a magnetic field, in our DFT code, 2 runs (4 atoms): 36 to 68 s each on 16 vCPUs (AMD EPYC 9755, Intel Xeon).", "PBEsol Fermi sheets at 295 K, with their orbits in a magnetic field, in our DFT code (4 atoms): 558 s on 16 vCPUs (AMD EPYC 9755).", "LAK Fermi sheets at 295 K, with their orbits in a magnetic field, in our DFT code (4 atoms): 187 s on 16 vCPUs (AMD EPYC 9755).", "HSE06 Fermi sheets at 295 K, with their orbits in a magnetic field, in our DFT code (4 atoms): 178 s on 16 vCPUs (Intel Xeon).", "r²SCAN with spin–orbit coupling Fermi sheets at 295 K, with their orbits in a magnetic field, in our DFT code, in which at least one calculation stopped for want of memory: 16 s on 16 vCPUs (AMD EPYC 9R45).", "r²SCAN with spin–orbit coupling Fermi sheets at 295 K, with their orbits in a magnetic field, in our DFT code (4 atoms): 51 s on 16 vCPUs (Intel Xeon).", "r²SCAN phonons and their Hall coefficient, in our DFT code (4 atoms): 971 s on 32 vCPUs (Intel Xeon).", "PBEsol relaxation of the crystal, with a search for lower electronic states, in our DFT code (4 atoms): 47 s on 32 vCPUs (AMD EPYC).", "PBEsol phonons and their Hall coefficient, in our DFT code (4 atoms): 479 s on 32 vCPUs (Intel Xeon).", "RPBE relaxation of the crystal, with a search for lower electronic states, in our DFT code (4 atoms): 17 s on 32 vCPUs (AMD EPYC).", "RPBE phonons and their Hall coefficient, in our DFT code (4 atoms): 414 s on 32 vCPUs (AMD EPYC).", "r²SCAN with spin–orbit coupling Fermi sheets at 295 K, for the sum over their triangles, in our DFT code (4 atoms): 24 s on 16 vCPUs (AMD EPYC)."]}